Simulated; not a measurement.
{"material": "amorphous SiO₂/largely crystalline HfO₂ with an oxide layer of 75% Sr and 25% Al", "family": "dipole layers between amorphous silica and largely crystalline hafnia", "design": {"dopant": "Al", "codopant": "Sr", "share": 75}, "added_cations_1e14_per_cm2": {"Al": 1.81, "Sr": 5.44}, "method": "Learned potentials made this structure. NEP89 quenched the two films, and PET-MAD relaxed them, and then, with every mass set to 25 u, melted the middle of the stack at 5000 K, held it at 3200 K for 4.5 ps, cooled it to 1400 K in 9 ps and then to 100 K, and relaxed it. r²SCAN at 500 eV (PAW, Γ point, dipole correction) then relaxed it for up to 12 steps, towards 0.12 eV/Å. Atoms tagged 0 stayed where the potentials put them, and those tagged 2 moved as one body. The undoped stacks' and crystalline oxides' values were calculated beforehand in the DFT code, with the same PAW files. A threshold shift is the vacuum step of a blank, which is the same stack with a layer of HfO₂, less this stack's.", "check_against_measurements": "This method missed its check: for six elements, differences between mean shifts were 0.32 V off, where 0.25 was allowed and predicting no change gives 0.44. That supports a large change's direction, and not its size. The other quantities are unchecked. Measured with Al alone, in other stacks: +40 mV for each 10¹⁴/cm² (Suarez-Segovia et al., IEEE Electron Device Letters), and +0.12 V for 0.56 nm of its oxide (Zheng et al., IEEE Transactions on Electron Devices, 2022). Measured with Sr alone, in other stacks: the most negative of five caps of unknown dose (Kirsch et al., Applied Physics Letters, 2008), whose shifts were 0.25 to 0.6 V in size (Sivasubramani et al., VLSI Symposium 2007).", "limits": "There is no silicon channel, gate metal or fixed charge, and the layer was put at the interface by hand. The potentials have no explicit long-range electrostatics. PET-MAD's energies favour large dipoles more than r²SCAN's do, so it probably exaggerates differences between layers. The slab's free faces can set its gap. The melt's height is fixed by an assumed volume for each oxide, which the added thickness mostly repeats.", "note": "This is one small glass. Its step scatters from glass to glass by 0.6 to 1.2 V, depending on the layer, so only the mean of many is a prediction. A state's shares are as the DFT code divides it among the atoms, and another division would give other shares.", "zero_of_the_shifts": "The blank only adds HfO₂ to HfO₂, which should shift nothing, yet its vacuum step lies 0.26 ± 0.05 V from that of the stack with no layer, for an unknown cause. So the zero of these shifts is unsure by about that much, and those from the blank were mostly more negative than the measured ones.", "threshold_shift_of_all_cells_V": {"mean": -0.864, "standard_error": 0.083, "cells": 128, "mean_from_the_stack_with_no_layer": -0.599}, "r2SCAN": {"vacuum_step_hafnia_less_silica_eV": 0.61, "slab_gap_eV": 3.622, "highest_filled_state_shares": {"O": 0.95, "Si": 0.0, "Hf": 0.04, "Sr": 0.0, "Al": 0.0}, "lowest_empty_state_shares": {"O": 0.7, "Si": 0.24, "Hf": 0.0, "Sr": 0.05, "Al": 0.0}, "threshold_shift_V": -1.526, "largest_force_left_eV_per_angstrom": 0.572, "dopants": {"Al": {"effective_coordination_number": 3.95, "oxygen_bond_angstrom": 1.76, "share_of_its_oxygens_on_Si": 0.38, "share_of_its_oxygens_on_Hf": 0.5}, "Sr": {"effective_coordination_number": 5.42, "oxygen_bond_angstrom": 2.525, "share_of_its_oxygens_on_Si": 0.54, "share_of_its_oxygens_on_Hf": 0.5}}, "Si_O_Si_bridges": 43, "oxygens_on_one_Si": 10, "O_O_bonds": 0}, "structure_from_the_learned_potentials": {"cell_angstrom": [10.5, 10.5, 29.0], "elements": "O O O O O O O O O O Si O O Si O Si O Si Si Si O O Si O Si Si O O O O O O O O O Si Si Si Si O O O O Si Si Si Si O O O O O O Si O Si Si Si O Si Si O O O Si O O O O O O O O O Hf O O Hf O O O O Hf Hf O Hf Hf O O O O O O O Hf Hf Hf O O O Hf O O O O Hf O O O O O Hf Hf O O O O Hf O O O Hf Hf O O Hf Hf O O O Hf O Hf O O Hf Hf O Hf O Hf O O O O Sr Sr O O Al O Al O Sr Sr Sr O O Sr O O", "tags": "11111101011001100110110011000111111010000000110010101101010001010100000021221212222211112112111112211221111222121222221121212211222221111121221111111111111111111", "positions_angstrom": [[1.595, 4.675, 11.118], [3.071, 6.688, 12.924], [9.013, 9.564, 10.642], [0.607, 0.417, 10.816], [9.564, 4.529, 10.783], [10.365, 5.173, 13.142], [4.453, 9.65, 6.78], [10.389, 0.606, 13.598], [8.537, 1.467, 6.332], [8.488, 7.018, 10.617], [2.556, 6.291, 14.429], [7.376, 3.233, 5.019], [0.946, 4.693, 7.021], [2.529, 3.984, 9.972], [5.634, 10.412, 10.496], [6.876, 3.673, 8.942], [5.668, 2.308, 6.544], [5.894, 9.724, 12.037], [0.746, 1.212, 12.38], [7.638, 4.477, 6.06], [7.31, 4.825, 9.928], [6.947, 2.114, 9.477], [7.037, 1.801, 5.804], [3.736, 7.984, 8.839], [9.692, 0.574, 15.093], [10.111, 10.208, 9.656], [4.227, 7.091, 6.433], [0.634, 2.072, 6.612], [2.06, 8.692, 6.914], [9.628, 7.816, 12.804], [5.611, 6.148, 13.323], [3.193, 5.295, 9.155], [7.232, 8.817, 12.197], [0.166, 2.723, 12.235], [1.018, 6.93, 14.582], [10.15, 5.696, 7.044], [10.062, 6.619, 13.892], [1.544, 3.213, 7.35], [5.978, 0.838, 9.191], [6.539, 0.26, 5.427], [0.088, 8.867, 8.746], [5.784, 6.479, 8.409], [7.687, 3.846, 7.558], [4.573, 2.698, 7.67], [4.606, 6.97, 12.419], [4.353, 6.48, 9.312], [0.469, 8.68, 7.164], [9.09, 5.178, 5.919], [4.744, 6.517, 10.848], [5.279, 3.87, 8.584], [4.695, 8.652, 12.294], [10.352, 9.984, 6.388], [2.311, 1.211, 12.644], [8.633, 8.289, 11.597], [9.738, 0.863, 8.519], [0.214, 4.28, 11.847], [5.798, 6.813, 6.802], [8.739, 5.594, 9.942], [4.536, 1.378, 8.626], [9.944, 0.983, 6.918], [3.575, 8.362, 7.25], [8.93, 6.375, 14.989], [6.461, 5.6, 5.973], [10.237, 9.679, 15.783], [6.073, 9.755, 6.643], [5.832, 0.498, 12.975], [9.519, 5.755, 8.538], [6.605, 8.215, 6.491], [3.15, 3.108, 7.009], [6.627, 10.364, 8.059], [1.504, 2.949, 8.938], [10.481, 7.232, 6.647], [4.589, 1.42, 22.164], [6.193, 7.133, 16.451], [1.087, 8.141, 23.554], [1.084, 9.395, 21.97], [8.051, 0.042, 18.253], [6.335, 5.556, 22.453], [4.603, 0.03, 18.39], [1.089, 6.67, 22.166], [6.335, 4.182, 23.924], [8.083, 9.397, 21.971], [9.836, 5.558, 22.453], [4.588, 2.889, 23.555], [8.091, 5.326, 18.291], [1.118, 3.938, 19.802], [9.764, 1.394, 18.464], [9.822, 5.306, 20.334], [8.086, 6.672, 22.163], [0.688, 5.163, 18.143], [1.218, 2.538, 18.164], [1.089, 4.144, 21.974], [5.749, 10.013, 15.592], [6.387, 0.089, 20.311], [4.53, 8.619, 16.29], [1.049, 9.146, 19.872], [2.888, 1.357, 18.708], [2.838, 1.742, 23.981], [2.836, 4.183, 23.932], [10.034, 1.733, 16.18], [8.04, 3.94, 19.814], [9.832, 1.743, 23.981], [2.838, 6.993, 23.981], [6.375, 5.313, 20.31], [4.573, 2.49, 18.291], [6.339, 6.633, 18.473], [9.849, 8.012, 20.178], [6.336, 9.433, 23.929], [8.087, 1.425, 22.155], [4.586, 6.672, 22.162], [2.784, 0.091, 20.302], [9.834, 0.307, 22.454], [4.596, 4.002, 19.804], [6.335, 6.991, 23.98], [9.836, 6.993, 23.979], [4.592, 9.396, 21.968], [4.583, 4.144, 21.972], [2.836, 0.307, 22.453], [2.732, 8.105, 19.926], [9.846, 2.801, 19.924], [1.085, 1.42, 22.17], [4.509, 9.125, 19.858], [4.588, 8.141, 23.553], [9.812, 0.105, 20.212], [2.837, 9.434, 23.922], [8.086, 2.891, 23.55], [6.309, 1.35, 18.715], [6.322, 2.782, 20.125], [8.086, 4.149, 21.968], [6.341, 1.74, 23.978], [8.085, 8.142, 23.554], [9.835, 4.185, 23.925], [6.339, 0.304, 22.453], [2.803, 5.209, 20.229], [3.488, 7.013, 15.542], [9.752, 6.574, 18.723], [8.086, 9.206, 19.82], [0.688, 7.953, 17.943], [1.086, 2.893, 23.558], [1.039, 0.001, 18.245], [2.837, 5.555, 22.458], [9.831, 9.434, 23.926], [8.193, 7.842, 18.238], [4.893, 5.203, 18.225], [7.996, 2.532, 18.236], [3.953, 3.058, 13.282], [2.769, 6.454, 18.064], [6.331, 8.066, 19.993], [2.834, 2.742, 20.118], [1.081, 9.321, 16.855], [2.509, 4.687, 14.691], [6.375, 0.917, 14.632], [5.875, 2.586, 14.759], [6.575, 5.07, 15.198], [3.096, 0.574, 10.52], [0.552, 3.935, 16.022], [3.532, 2.988, 10.697], [4.637, 7.949, 18.181], [7.965, 8.624, 15.89], [8.105, 0.459, 14.837], [2.736, 9.461, 16.411]]}, "structure_after_r2SCAN": {"cell_angstrom": [10.5, 10.5, 29.0], "elements": "O O O O O O O O O O Si O O Si O Si O Si Si Si O O Si O Si Si O O O O O O O O O Si Si Si Si O O O O Si Si Si Si O O O O O O Si O Si Si Si O Si Si O O O Si O O O O O O O O O Hf O O Hf O O O O Hf Hf O Hf Hf O O O O O O O Hf Hf Hf O O O Hf O O O O Hf O O O O O Hf Hf O O O O Hf O O O Hf Hf O O Hf Hf O O O Hf O Hf O O Hf Hf O Hf O Hf O O O O Sr Sr O O Al O Al O Sr Sr Sr O O Sr O O", "tags": "11111101011001100110110011000111111010000000110010101101010001010100000021221212222211112112111112211221111222121222221121212211222221111121221111111111111111111", "positions_angstrom": [[1.586, 4.611, 11.159], [2.911, 6.756, 12.665], [8.969, 9.684, 10.59], [0.644, 0.464, 10.731], [9.612, 5.379, 10.961], [10.359, 5.119, 13.255], [4.453, 9.65, 6.78], [10.089, 0.874, 13.28], [8.537, 1.467, 6.332], [8.048, 7.31, 10.275], [2.362, 6.572, 14.213], [7.376, 3.233, 5.019], [0.946, 4.693, 7.021], [2.507, 4.002, 9.952], [5.646, 10.313, 10.405], [6.876, 3.673, 8.942], [5.668, 2.308, 6.544], [5.8, 9.774, 11.988], [0.481, 1.512, 12.125], [7.638, 4.477, 6.06], [7.391, 4.765, 9.958], [6.941, 2.115, 9.483], [7.037, 1.801, 5.804], [3.736, 7.984, 8.839], [9.313, 0.899, 14.728], [10.134, 10.227, 9.632], [4.227, 7.091, 6.433], [0.634, 2.072, 6.612], [2.06, 8.692, 6.914], [9.463, 7.688, 12.476], [5.303, 5.974, 13.308], [3.144, 5.334, 9.138], [7.216, 9.019, 12.265], [-0.331, 2.876, 11.675], [0.848, 7.231, 14.266], [10.15, 5.696, 7.044], [9.915, 6.692, 13.72], [1.544, 3.213, 7.35], [5.978, 0.838, 9.191], [6.539, 0.26, 5.427], [0.088, 8.867, 8.746], [5.784, 6.479, 8.409], [7.687, 3.846, 7.558], [4.573, 2.698, 7.67], [4.5, 6.949, 12.359], [4.339, 6.486, 9.293], [0.469, 8.68, 7.164], [9.09, 5.178, 5.919], [4.786, 6.511, 10.81], [5.279, 3.87, 8.584], [4.7, 8.616, 12.299], [10.352, 9.984, 6.388], [1.975, 1.817, 12.573], [8.46, 8.387, 11.421], [9.738, 0.863, 8.519], [0.096, 4.447, 11.787], [5.798, 6.813, 6.802], [8.598, 5.856, 9.863], [4.536, 1.378, 8.626], [9.944, 0.983, 6.918], [3.575, 8.362, 7.25], [8.838, 6.565, 14.872], [6.461, 5.6, 5.973], [9.824, 10.008, 15.42], [6.073, 9.755, 6.643], [5.43, 0.646, 12.72], [9.519, 5.755, 8.538], [6.605, 8.215, 6.491], [3.15, 3.108, 7.009], [6.627, 10.364, 8.059], [1.504, 2.949, 8.938], [10.481, 7.232, 6.647], [4.168, 1.954, 21.697], [5.814, 7.567, 16.09], [0.666, 8.675, 23.086], [0.663, 9.928, 21.503], [7.641, 0.556, 17.826], [5.915, 6.09, 21.986], [4.187, 0.463, 17.872], [0.668, 7.203, 21.698], [5.914, 4.715, 23.456], [7.662, 9.93, 21.503], [9.415, 6.092, 21.986], [4.168, 3.423, 23.088], [7.67, 5.802, 17.82], [0.706, 4.417, 19.369], [9.332, 1.866, 18.031], [9.389, 5.81, 19.871], [7.665, 7.206, 21.696], [0.292, 5.628, 17.732], [0.795, 2.99, 17.748], [0.669, 4.677, 21.506], [5.492, 10.342, 15.283], [5.942, 0.609, 19.838], [4.191, 9.068, 15.989], [0.642, 9.626, 19.429], [2.475, 1.838, 18.243], [2.417, 2.275, 23.514], [2.415, 4.716, 23.464], [9.622, 2.083, 15.785], [7.627, 4.434, 19.354], [9.411, 2.277, 23.513], [2.418, 7.527, 23.514], [5.952, 5.831, 19.852], [4.154, 2.957, 17.812], [5.96, 7.152, 18.119], [9.437, 8.505, 19.722], [5.915, 9.967, 23.462], [7.666, 1.958, 21.688], [4.166, 7.205, 21.695], [2.39, 0.594, 19.84], [9.413, 0.841, 21.987], [4.184, 4.479, 19.338], [5.914, 7.524, 23.513], [9.416, 7.526, 23.512], [4.172, 9.93, 21.501], [4.163, 4.678, 21.505], [2.415, 0.841, 21.986], [2.322, 8.606, 19.497], [9.405, 3.301, 19.45], [0.665, 1.953, 21.703], [4.097, 9.64, 19.431], [4.167, 8.674, 23.086], [9.418, 0.606, 19.746], [2.416, 9.968, 23.455], [7.666, 3.425, 23.082], [5.895, 1.834, 18.235], [5.91, 3.283, 19.637], [7.666, 4.682, 21.5], [5.92, 2.274, 23.511], [7.665, 8.675, 23.087], [9.414, 4.718, 23.458], [5.918, 0.838, 21.986], [2.409, 5.703, 19.75], [3.278, 7.437, 15.196], [9.353, 7.052, 18.261], [7.689, 9.71, 19.376], [0.317, 8.394, 17.529], [0.666, 3.426, 23.09], [0.669, 0.457, 17.778], [2.416, 6.088, 21.991], [9.411, 9.968, 23.458], [7.781, 8.335, 17.804], [4.578, 5.618, 17.716], [7.563, 3.05, 17.727], [3.782, 3.665, 13.143], [2.367, 6.904, 17.635], [5.947, 8.598, 19.605], [2.436, 3.233, 19.652], [0.716, 9.742, 16.439], [2.334, 5.02, 14.665], [6.044, 1.218, 14.333], [5.526, 2.84, 14.569], [6.031, 5.12, 15.533], [3.234, 0.751, 10.912], [0.203, 4.284, 15.731], [3.612, 3.093, 10.624], [4.237, 8.357, 17.85], [7.625, 8.823, 15.336], [7.757, 0.783, 14.371], [2.352, 9.832, 15.938]]}, "run_times": ["melt and quench of 2 cells with the learned potential PET-MAD, 64 runs (161 atoms): 2,512 to 5,317 s each on 4 vCPUs (AMD EPYC, Intel Xeon).", "r²SCAN relaxation, 128 runs (161 atoms): 124 to 1,238 s each on 16 vCPUs (AMD EPYC, Intel Xeon).", "HSE06 single point, 4 runs (161 atoms): 548 to 778 s each on 16 vCPUs (AMD EPYC, Intel Xeon)."]}